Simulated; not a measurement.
{"fragment": "Cl", "formula": "Cl", "covered_by": "Si*, 18 in the cell, or 15.4 a nm²", "face": "CoSi(100)", "about": "Part of a network of reactions for the thermal atomic layer deposition of CoSi on itself. The slab was cut from the crystal at rev-vdW-DF2's lattice (a = 4.419 Å), and is 7.5 Å thick, with its lowest 50% of atoms held and Co and Si outermost. In rev-vdW-DF2 it had the lowest surface energy, by only 1 to 3%, of 29 endings of 6 low-index faces that aren't polar, each in its smallest cell, at chemical potentials midway between those of the film's equilibria with its two neighbouring solids. In rev-vdW-DF2's tests of this slab with Cl, CO and an adatom, a finer k-mesh than the energies' moved an energy of adsorption by up to 0.008 eV (0.5%), a wider cell (where the site was the same) by 0.005 eV (0.3%), and more held layers by 0.01 eV (0.7%), where the percentages are of those energies' mean size. The clean slab has no moment in rev-vdW-DF2, but r²SCAN+rVV10 has a magnetic state that is 20 meV an atom lower, which isn't used.", "method": "Plane-wave PAW DFT in our DFT code. rev-vdW-DF2 made the structures and vibrations, from starts that learned potentials proposed, and r²SCAN+rVV10, optB88-vdW and RPBE are single points on those structures. optB88-vdW is close kin to rev-vdW-DF2, so their agreement shows little. RPBE has no dispersion, so it binds large fragments too weakly, to the slab and to each other. A star marks what is adsorbed. Energies are electronic, with no zero-point energy unless they say so. PET-MAD ran with D3 dispersion. The slab is Co48Si48, with its lowest 48 atoms held, in a cell of 1.17 nm² by 25 Å, with a dipole correction. Its k-mesh is 2×2 shifted for structures and 3×3 for energies, which are extrapolated from a Gaussian smearing of 0.2 eV. Each energy had a search for lower electronic states. rev-vdW-DF2's also tested for a magnet, and the other methods have spin only where it found one. In a bond or a structure the slab's atoms are marked (s) and the layer's (l), and z is from the slab's highest atom under the layer alone. Atoms count as bonded within 1.22 times the sum of their covalent radii plus 0.1 Å, and hollows of different stacking aren't told apart. Wavenumbers are with the slab held still, so by the reduced mass the stretch of a bond to one of its atoms is too low, by up to about half where that atom is much the lighter. The layer is held still too, so the stretch of a heavy atom's bond to one of its light atoms can be several times too low. The layer serves as the surface. Its atoms stay near their places in the lowest arrangement found in which all touch the slab, and none of the slab's moves by over about 1.8 Å. Each energy is taken against that layer alone. Whatever the equation names is added to the whole layer. Whether such a layer would form, or last at a process's temperature, isn't tested here.", "the_layer_alone_in_rev-vdW-DF2": {"copies_by_their_bonds": {"Si to 1 Co and 1 Si": 10, "Si to 1 Co and 2 Si": 2, "Si to 2 Co and 2 Si": 2, "Si to 2 Co and 3 Si": 2, "Si to 2 Co and 1 Si": 1, "Si to 1 Co": 1}, "contacts_of_bonding_length_between_copies": {"Si–Si": 27}}, "known_errors": ["Against 9 binding energies of H, O and small molecules on Ru, Rh and Ir, derived from measurements, the mean absolute error was 0.33 eV (29% of the mean size) in rev-vdW-DF2, 0.49 (43%) in r²SCAN+rVV10, 0.33 (29%) in optB88-vdW and 0.29 (25%) in RPBE. In rev-vdW-DF2, all of them were too strong. RPBE's error is mostly that of NH₃ and two alkanes, which it binds too weakly or not at all. In rev-vdW-DF2, 7 differences between them of over 0.2 eV (0.61 on average) were 25% off, and 100% had the right sign. So rev-vdW-DF2 missed our pass mark (0.2 eV and 25%, with differences under 50% off and 85% right in sign). Trends between faces are barely tested. No measured case had a halogen, a precursor or a large ligand, or was on Mo or a compound.", "That check is of clean faces. Among spectators only two values were checked, water's binding among O on Ru and CO's barrier to burning among O on Rh (with 0.44 of a layer, against the measured 0.5), and the mean absolute error was 0.18 eV (20% of the mean size) in rev-vdW-DF2, 0.33 (37%) in r²SCAN+rVV10, 0.18 (21%) in optB88-vdW and 0.27 (30%) in RPBE. These are too few for a pass.", "A lower arrangement may exist. A fragment that is no step's reactant has seldom had such a start.", "Of 161 random states and tops on covered faces, a search twice as long from another seed found one lower by over 0.1 eV for 29 (18%), by 1.12 eV at most, and only a higher one for 25. It found one for 1 of the 2 that had none.", "In 14 random cases with no spin in the narrower cells, VASP's r²SCAN+rVV10 gave the saddles' heights over their two ends within 0.008 eV of this program's on average (1.0% of their mean size), and 0.04 eV at worst."], "search": "The learned potential PET-MAD relaxed 32 starts. Another learned potential relaxed the lowest again, with more starts. DFT relaxed 4 of the proposed structures.", "reaction": "Cl(g) → Cl*", "its_energy_eV": {"covered": {"rev-vdW-DF2": -3.65, "r²SCAN+rVV10": -3.7, "optB88-vdW": -3.68, "RPBE": -3.34, "range": "0.36 eV, 10% of their mean size (0.05 eV without RPBE)", "signs": "agree"}, "clean": {"rev-vdW-DF2": -3.45, "r²SCAN+rVV10": -3.55, "optB88-vdW": -3.41, "RPBE": -3.01}}, "rise_from_the_clean_face_eV": {"rev-vdW-DF2": -0.2, "r²SCAN+rVV10": -0.16, "optB88-vdW": -0.27, "RPBE": -0.33, "range": "0.17 eV, 71% of their mean size (0.11 eV without RPBE)", "signs": "agree"}, "in_rev-vdW-DF2": {"bonded": "Cl to 1 Si", "bonded_on_the_clean_face": "Cl to 1 Co and 1 Si", "bonds_to_the_slab_Å": {"Cl1–Si(l)": [2.09]}, "bader_charge_e": -0.74, "work_function_eV": {"the_layer_alone": 4.58, "with_it": 4.82}, "structure_Å": "Cl1 0.00 0.00 4.86; Si(l) -0.38 -0.54 2.88"}, "notes_on_the_results": {"doubts": ["Cl* moves an atom of the slab or the layer by 1.03 Å, so it doesn't simply lie on the face as that was cut."]}, "run_times": ["a search for a fragment's layers with the learned potential PET-MAD (120 atoms): 4,148 s on 16 vCPUs (AMD EPYC).", "anneals by molecular dynamics, and relaxations with a learned potential, and not DFT (114 atoms): 152 s on one shared H100.", "relaxations with a learned potential, and not DFT, 2 runs (114 to 115 atoms): 2 to 7 s each on one shared H100.", "rev-vdW-DF2 relaxation of a slab in our DFT code, 9 runs (114 to 115 atoms): 90 to 340 s each on 16 vCPUs (AMD EPYC, Intel Xeon).", "rev-vdW-DF2 single point on a slab in our DFT code, with a search for lower electronic states, 4 runs (114 to 115 atoms): 40 to 974 s each on 16 vCPUs (AMD EPYC, Intel Xeon).", "a search for a fragment's poses with the learned potential PET-MAD (115 atoms): 91 s on 16 vCPUs (AMD EPYC).", "r²SCAN+rVV10 single point on a slab in our DFT code, with a search for lower electronic states, 2 runs (114 to 115 atoms): 251 to 544 s each on 16 vCPUs (Intel Xeon).", "optB88-vdW single point on a slab in our DFT code, with a search for lower electronic states, 2 runs (114 to 115 atoms): 145 to 214 s each on 16 vCPUs (Intel Xeon).", "RPBE single point on a slab in our DFT code, with a search for lower electronic states, 2 runs (114 to 115 atoms): 54 to 122 s each on 16 vCPUs (AMD EPYC, Intel Xeon).", "rev-vdW-DF2 force constants of an adsorbate by finite differences in our DFT code (115 atoms): 122 s on 16 vCPUs (AMD EPYC)."]}